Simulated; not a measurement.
{"formula": "MnNbF6", "space_group": "Fm-3m", "property": "surface energy and band edges", "of": {"face": "(3 1 1)", "termination": "F (out of 3 F), with half a plane of Mn at 0.58 Å, 2 F (out of 3 F) at 1.22 Å and Nb at 1.82 Å beneath it as cut"}, "method": {"name": "r²SCAN+U (U = 1.7 eV on Mn) on a slab", "program": "dft"}, "notes": ["The cut isn't flat, but goes round some atoms.", "The cut breaks 9.0 Mn–F (2.08 to 2.17 Å) bonds per nm², for the two new faces together.", "With a U, the d or f electrons at a face may have several states, and no other was sought.", "The slab is bare and stoichiometric. A learned potential (PET-OMat) chose its cut and starting positions, from which r²SCAN+U relaxed it.", "The remaining notes are on the crystal's structure and ground state.", "r²SCAN+U can choose the wrong magnetic order, or give one to a crystal that really has none."], "caution": "The crystal's structure or ground state is in some doubt; see the notes after the results.", "values": {"surface_energy_J_per_m2": null, "ionisation_energy_eV": null, "electron_affinity_eV": null}, "structure": {"cell": {"a": 8.183}, "sites": [["Mn", "4a", 0, 0, 0], ["Nb", "4b", 0.5, 0.5, 0.5], ["F", "24e", 0.2576, 0, 0]], "relaxed_in": "r²SCAN+U (U = 1.7 eV on Mn)", "starting_structure": "a calculated one from the Materials Cloud three-dimensional crystals database, as copied in the data set Massive Atomic Diversity", "slab": {"atoms": 80, "thickness_A": 12.3, "surface_cell": {"a": 10.03, "b": 11.58, "gamma": 106.9}}}, "ground_state": {"method": "r²SCAN+U", "program": "dft", "energy_above_hull_meV_per_atom": 7, "magnetic_order": "antiferromagnetic"}, "notes_on_the_results": {"notes": ["The slab, or the cell that it's set against, may not have kept the crystal's state of spins and orbitals, since the slab has under a quarter of that cell's gap. More than 3.5 Å below the face, neighbouring atoms move 0.6 Å against each other as the slab relaxes, so it may no longer be a piece of this crystal. So its figures are unreliable, and none is given as a value.", "The remaining notes are on the crystal's structure and ground state.", "The crystal lies 7 meV per atom above another structure of this formula, a measured one (COD 1507759) in space group R-3.", "In its magnetic order, a distortion strains the crystal by up to 0.2% and shifts atoms by up to 0.05 Å, which is averaged out in the structure that is given.", "The crystal has moments on Nb, which has no U, and in our tests on such compounds the gap in r²SCAN+U was typically a third of HSE06's."], "on_the_method": {"known_error": "None applies, since it gives no value."}}, "run_times": {"this_property": ["The learned potential PET-OMat, first guess at the structure, which DFT may not use (16 atoms): 11 s on 4 vCPUs (AMD EPYC).", "The learned potential PET-OMat, screening and relaxations of candidate slabs, 3 runs (at most 96 atoms): from 2.6 min (1 face) to 5.5 min (8 faces) on 16 vCPUs, summing to 11 min.", "r²SCAN+U relaxation in a fixed cell, 5 runs (spin-polarised, cell with vacuum): from 42 s (32 atoms, 16 k-points, 8 steps) to 19 min (80 atoms, 16 k-points, 8 steps) on 16 vCPUs (AMD EPYC), summing to 41 min.", "r²SCAN+U single point, 4 runs (spin-polarised): from 24 s (32 atoms, 25 k-points, cell with vacuum) to 3.3 min (16 atoms, 810 k-points) on 16 vCPUs (AMD EPYC), summing to 6.4 min.", "r²SCAN+U single point, 3 runs (spin-polarised): from 17 s (16 atoms, 5×5×5 k-mesh) to 77 s (16 atoms, 160 k-points) on 4 vCPUs (AMD EPYC), summing to 2.6 min.", "r²SCAN+U single point (80 atoms, 30 k-points, spin-polarised, cell with vacuum): 8.0 min on 32 vCPUs (AMD EPYC).", "r²SCAN+U single point with band energies (48 atoms, 25 k-points, bands at 17 k-points, spin-polarised, cell with vacuum): 55 s on 16 vCPUs (AMD EPYC).", "r²SCAN+U single point with band energies, 2 runs (16 atoms, bands at 1 k-point, spin-polarised): 14 s (32 k-points) and 16 s (64 k-points) on 4 vCPUs (AMD EPYC).", "HSE06 single point (16 atoms, 32 k-points, spin-polarised): 19 s on 16 vCPUs (AMD EPYC).", "HSE06 single point (32 atoms, 9 k-points, spin-polarised, cell with vacuum): 29 min on 16 vCPUs (AMD EPYC).", "Together these used 28 vCPU-hours.", "These runs were for 3 cuts of its faces together."]}}